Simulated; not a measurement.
{"formula": "NaAuNpSe3", "space_group": "Cmcm", "property": "magnetic ground state among collinear orders", "method": {"name": "r²SCAN+rVV10", "program": "dft", "known_error": "On compounds of Ce, Yb and the actinides in our tests, it told rightly whether a magnet has a net moment or is an antiferromagnet in 29 of 41, and gave moments to 30 of 43 that have no magnetic order."}, "notes": ["The moments are spins alone, and a site's is that within a sphere whose radius is about 0.4 of its atom's shortest bond.", "A label such as Se1 counts that element's sites, in the structure's order.", "The values with spin–orbit coupling rest on a further run, with no atom moved and the spins started along c. All the others leave it out. A small change in an actinide's spin doesn't show that the coupling matters little.", "A partly filled 5f shell has several states in r²SCAN, and a calculation can end in one that is up to 0.1 eV per atom above the lowest, with another gap and another ranking of the magnetic orders.", "The moments on neptunium are the spins alone, without the orbital moment, which opposes the spin and is usually as large or larger. The real moments on neptunium, and their order, may be quite different, or they may vanish.", "r²SCAN puts the filled 5f levels of neptunium too high and the empty ones too low, so the real gap may be much wider than r²SCAN's."], "caution": "Some of these results are doubtful; see the notes after them.", "structure": {"cell": {"a": 4.099, "b": 13.528, "c": 10.641}, "sites": [["Na", "4c", 0, 0.2404, 0.25], ["Au", "4c", 0, 0.5365, 0.25], ["Np", "4a", 0, 0, 0], ["Se", "4c", 0, 0.9126, 0.25], ["Se", "8f", 0, 0.3587, 0.5516]], "relaxed_in": "r²SCAN+rVV10", "starting_structure": "a calculated one from the Open Quantum Materials Database"}, "values": {"magnetic_order": "ferromagnetic", "kind_of_order_is_decided_in_this_method": false, "net_moment_μB_per_formula_unit": 3.0, "magnetisation_T": 0.24, "site_moments_μB": {"Au": -0.05, "Np": 3.12, "Se1": -0.07, "Se2": -0.08}, "with_spin_orbit": {"sizes_of_spin_moments_μB": {"Np": 2.95}, "net_spin_moment_μB_per_formula_unit": 2.88}, "without_it_on_the_same_k_points": {"sizes_of_spin_moments_μB": {"Np": 3.12}, "net_spin_moment_μB_per_formula_unit": 3.0}, "list_of_orders": null}, "ground_state": {"method": "r²SCAN+rVV10", "program": "dft", "energy_above_hull_meV_per_atom": null}, "notes_on_the_results": {"notes": ["The magnetic order is undecided, since the states that were compared may fill their orbitals differently. The values are for the one that ends lowest.", "This is the lowest state found from nine collinear starts. Another order may be as low or lower, so the one that is given isn't established.", "The rougher runs and the final ones disagree by far more than their k-points explain, so they probably reached different fillings of the orbitals. So the differences from parallel spins in rougher runs aren't couplings of the spins, and the order is in doubt.", "Two rougher runs on one structure, from the same starting spins, ended 30 meV per atom apart, probably in different states of the electrons, so the differences between the crystal's magnetic orders are in doubt."]}}